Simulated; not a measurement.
{"formula": "Tl3InCr2Se6", "space_group": "C2/m", "property": "magnetic ground state among collinear orders", "method": {"name": "r²SCAN+rVV10", "program": "dft", "known_error": "On metals of V to Ni other than oxides and halides in our tests, it told rightly whether a magnet has a net moment or is an antiferromagnet in 82 of 96, made strong magnets' net moments 14% too large on average, and gave moments to 13 of 22 that have no magnetic order. Its competing phases and elements may have used any of our builds. Put on one zero, their energies agreed within 0.13 meV per atom in nine of ten, but about one magnetic run in fifty ended in another state."}, "notes": ["The moments are spins alone, and a site's is that within a sphere whose radius is about 0.4 of its atom's shortest bond.", "A label such as Se1 counts that element's sites, in the structure's order.", "The values with spin–orbit coupling rest on a further run, with no atom moved and the spins started along c. All the others leave it out.", "The polarisation is averaged over about 0.1 eV.", "Moments that are too large can reverse the polarisation's sign, as they do in iron.", "In our tests, without rVV10, r²SCAN made most magnetic metals' net moments too large, a few by over half. A weak moment can be several times too large, and even a large one may not be real.", "Without a U, r²SCAN+rVV10 can turn an insulating sulfide or selenide with moments into a metal, as r²SCAN did GaV₄S₈ in our tests, though most such metals had no gap in HSE06 either."], "caution": "Some of these results are doubtful; see the notes after them.", "structure": {"cell": {"a": 6.684, "b": 11.574, "c": 7.856, "beta": 106.37}, "sites": [["Tl", "2a", 0, 0, 0], ["Tl", "4g", 0, 0.3412, 0], ["In", "2d", 0, 0.5, 0.5], ["Cr", "4h", 0, 0.167, 0.5], ["Se", "4i", 0.2086, 0, 0.6816], ["Se", "8j", 0.2394, 0.3236, 0.6892]], "relaxed_in": "r²SCAN+rVV10", "starting_structure": "a calculated one from the Alexandria database"}, "values": {"magnetic_order": "ferromagnetic", "kind_of_order_is_decided_in_this_method": true, "net_moment_μB_per_formula_unit": 6.02, "magnetisation_T": 0.24, "site_moments_μB": {"In": 0.04, "Cr": 2.98, "Se1": -0.08, "Se2": -0.07}, "spin_polarisation_at_fermi_level_percent": 62, "with_spin_orbit": {"sizes_of_spin_moments_μB": {"Cr": 2.97}, "net_spin_moment_μB_per_formula_unit": 6.0}, "without_it_on_the_same_k_points": {"sizes_of_spin_moments_μB": {"Cr": 2.97}, "net_spin_moment_μB_per_formula_unit": 6.0}, "list_of_orders": [{"order": "parallel spins", "energy_meV_per_magnetic_atom": 0}, {"order": "spins opposed in none of the Cr–Cr pairs at 3.86 Å and all at 7.86 Å", "energy_meV_per_magnetic_atom": 5.4}, {"order": "spins opposed in 1/3 of the Cr–Cr pairs at 3.86 Å and all at 7.86 Å", "energy_meV_per_magnetic_atom": 5.8}, {"order": "spins opposed in 1/3 of the Cr–Cr pairs at 3.86 Å and none at 7.86 Å", "energy_meV_per_magnetic_atom": 7.0}, {"order": "spins opposed in all of the Cr–Cr pairs at 3.86 Å and none at 7.86 Å", "energy_meV_per_magnetic_atom": 48}]}, "ground_state": {"method": "r²SCAN+rVV10", "program": "dft", "energy_above_hull_meV_per_atom": 21}, "notes_on_the_results": {"notes": ["By their coarse meshes of k-points, the list's energies can be several meV off.", "This is the lowest state found from 13 collinear starts. The list's distances and energies, per Cr, are from rougher runs with fewer k-points, on the structure relaxed from parallel spins. With the two compared states relaxed and with the full k-points, the best other state lies 4.7 meV per Cr higher. The list leaves out further states, from +23 up.", "It isn't a half-metal: the minority spin has a gap of 0.15 eV, but the Fermi level lies 0.19 eV below it."]}}